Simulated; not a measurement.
{"formula": "Nb6PtSn", "space_group": "Pm-3", "property": "plasma frequency and Fermi velocity", "method": {"name": "r²SCAN", "program": "The DFT code and BoltzTraP2 26.3.1", "known_error": "In our tests on 28 metals, its plasma frequencies missed the measured ones by 13% in the median and were mostly too high, most of all in the magnets Fe and FeSn, at 1.7 and 2.6 times the measured."}, "notes": ["BoltzTraP2 interpolated the bands from 226 irreducible k-points. The sums over the Fermi surface are at 300 K, without spin–orbit coupling. The plasma frequency is Drude's, unscreened. All electrons are taken to have one mean free path λ, which isn't calculated. Correlations that make electrons heavier are left out.", "These are the figures of the magnetic order that is given, and can change much with that order."], "caution": "The crystal's structure or ground state is in some doubt; see the notes after the results.", "structure": {"cell": {"a": 5.235}, "sites": [["Nb", "6f", 0.2436, 0, 0.5], ["Pt", "1a", 0, 0, 0], ["Sn", "1b", 0.5, 0.5, 0.5]], "relaxed_in": "r²SCAN", "starting_structure": "a calculated one from the Open Quantum Materials Database"}, "values": {"plasma_frequency_eV": 2.9, "rms_fermi_velocity_1e5_m_per_s": 2.07, "resistivity_times_mean_free_path_1e-16_ohm_m2": 14.0, "spin_polarisation_of_current_percent": -13}, "ground_state": {"method": "r²SCAN", "program": "dft", "energy_above_hull_meV_per_atom": 41, "magnetic_order": "ferromagnetic", "kind_of_order_is_decided_in_this_method": false}, "notes_on_the_results": {"notes": ["The mean plasma frequency is 1.91 eV for the majority spin and 2.18 eV for the minority spin, which add in squares. In these sums the two spins have 0.68 and 0.66 states per eV and atom, with root-mean-square velocities of 1.92 and 2.22 × 10⁵ m/s. With one relaxation time, the current's spin polarisation is 13%, in favour of the minority spin.", "The remaining notes are on the crystal's structure and ground state.", "The magnetic order is undecided, since the lowest states are too close to rank with confidence. DFT often gives a metal weak moments that the real one lacks, so this one's may not be real."]}, "run_times": {"this_property": ["r²SCAN single point with band energies, 5 runs (8 atoms, 686 k-points, spin-polarised): from 8 s (bands at 38 k-points) to 24 s (bands at 320 k-points) on 16 vCPUs (AMD EPYC), summing to 82 s.", "BoltzTraP2, band interpolation and Boltzmann transport, 3 runs (8 atoms, 12 bands): from 6 s (90 irreducible k-points) to 8 s (226 irreducible k-points) on 4 vCPUs, summing to 21 s.", "Together these used 23 vCPU-minutes."]}}